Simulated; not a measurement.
{"formula": "CoRu3", "space_group": "P-6m2", "property": "Mössbauer parameters", "of": {"nucleus": "99Ru"}, "method": {"name": "r²SCAN", "program": "dft", "known_error": "In our tests its isomer shifts missed 11 measured ones by 0.06 mm/s on average, of a range of 1.9."}, "notes": ["The parameters are for atoms at rest. Velocities are for the γ ray of 89.4 keV. The coupling is eQVzz, for the excited level's tabulated quadrupole moment Q of +231 mb (Stone, IAEA, INDC(NDS)-0833, 2021). A site's number counts its element's sites in the structure's order.", "The hyperfine field rests on the calculated magnetic order, leaves out its orbital and dipolar parts, which can be as large, and isn't given as a value. In our tests on two oxides, with parallel spins, it was 0.9 and 2.9 times the measured one.", "The isomer shift is against Ru metal, from the density at the nucleus by a straight line that is fitted to the measured shifts of 11 sites. Four of those are complex ions, which we calculated in salts of our own choice. We haven't compared this nucleus's calculated couplings with measured ones.", "The gradients are those of the magnetic state, whose order, uneven filling of the orbitals or slight distortion can give a site a gradient or an asymmetry that the structure's symmetry forbids.", "The remaining notes are on the crystal's structure and ground state.", "r²SCAN puts the magnetic metals Cr, Fe and Co too low in energy beside many of their compounds, so one that has been made can seem unstable, most of all where that element is among its competing phases.", "r²SCAN can give a metal moments that are too large, or that the real one lacks, and can choose the wrong order."], "values": {"sites": {"Ru1": {"isomer_shift_mm_per_s": 0.07, "quadrupole_coupling_mm_per_s": -0.13, "Vzz_1e21_V_per_m2": -1.7, "asymmetry": 0, "Vzz_axis": "along c", "contact_hyperfine_field_T": null}, "Ru2": {"isomer_shift_mm_per_s": 0.05, "quadrupole_coupling_mm_per_s": 0.07, "Vzz_1e21_V_per_m2": 0.93, "asymmetry": 0, "Vzz_axis": "along c", "contact_hyperfine_field_T": null}}, "mean_isomer_shift_mm_per_s": 0.06}, "structure": {"cell": {"a": 2.677, "c": 8.337}, "sites": [["Co", "1a", 0, 0, 0], ["Ru", "1b", 0, 0, 0.5], ["Ru", "2h", "1/3", "2/3", 0.2462]], "relaxed_in": "r²SCAN", "starting_structure": "an ordered model of a disordered alloy, made by putting other elements into a structure from the Materials Project or the Crystallography Open Database and relaxing it with the learned potential PET-OMat"}, "ground_state": {"method": "r²SCAN", "program": "dft", "energy_above_hull_meV_per_atom": 108, "magnetic_order": "ferromagnetic"}, "notes_on_the_results": {"notes": ["At Ru1 the calculation gives a contact hyperfine field of −2.5 T, counted as positive along the crystal's net spin moment.", "At Ru2, a coarser mesh of k-points changes the quadrupole coupling by 0.01 mm/s.", "At Ru2 the calculation gives a contact hyperfine field of −9.4 T, counted as positive along the crystal's net spin moment.", "By Löwdin's projections, Ru1's d orbitals hold 7.18 electrons, and dxy + dx²−y² − (dxz + dyz)/2 − dz² is +0.02, with z along the axis of Vzz; Ru2's d orbitals hold 7.25 electrons, and dxy + dx²−y² − (dxz + dyz)/2 − dz² is −0.02, with z along the axis of Vzz. These counts move charge from anions to cations, so they compare only between sites with like neighbours, and to about 0.03 electron. A positive imbalance makes Vzz more positive, but uneven p orbitals, which aren't counted, often outweigh it."]}, "run_times": {"this_property": ["r²SCAN single point with electric field gradients, 2 runs (4 atoms, spin-polarised): 39 s (9,000 k-points) and 92 s (24,696 k-points) on 16 vCPUs (AMD EPYC).", "r²SCAN single point (4 atoms, 5,000 k-points, spin-polarised): 96 s on 4 vCPUs (AMD EPYC).", "Together these used 41 vCPU-minutes."]}}